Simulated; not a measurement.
{"formula": "Ca2MnF6", "space_group": "P4_2/mnm", "property": "refractive index and optical absorption", "method": {"name": "r²SCAN+U by independent particles, moved to HSE06's gap, without excitons, local fields, phonons or spin–orbit coupling", "program": "dft", "known_error": "We have no test on magnets, and in our tests on 54 other crystals with direct gaps over 1.2 eV, it missed the refractive index measured below the gap by 3% on average."}, "notes": ["In a magnet one shift for all transitions is crude, and those within an ion's own shell, which colour many such crystals, are missing.", "The onsets share the error of HSE06's gap. We have no test on such salts of divalent manganese, and in our tests on ten ionic halides without moments, to which it gave 4 to 6 eV, HSE06 was 1.1 to 2.6 eV narrower than the measured band gap.", "The remaining notes are on the crystal's structure and ground state.", "In our tests on five chlorides and bromides, the gap in r²SCAN with a U was up to 1.5 eV too narrow. We have tested no fluoride, whose gap may be several eV too narrow.", "r²SCAN+U can choose the wrong magnetic order, or give one to a crystal that really has none."], "caution": "The crystal's structure or ground state is in some doubt; see the notes after the results.", "values": {"refractive_index_at_long_wavelengths": 1.44, "electronic_permittivity": 2.07, "refractive_index_at_589_nm": 1.45, "refractive_index_at_589_nm_by_polarisation": {"across c": 1.44, "along c": 1.46}, "birefringence_at_long_wavelengths": 0.024, "birefringence_at_589_nm": 0.025, "abbe_number": 87, "onset_of_direct_absorption_at_1_per_μm_eV": 7.73, "onset_above_band_gap_eV": 2.32, "onset_of_direct_absorption_at_10_per_μm_eV": 9.07, "direct_absorption_at_589_nm_per_μm": 0, "efficiency_of_an_ideal_solar_cell_0.5_μm_thick_by_direct_absorption_percent": 0.0}, "structure": {"cell": {"a": 5.075, "c": 10.419}, "sites": [["Ca", "4e", 0, 0, 0.3339], ["Mn", "2a", 0, 0, 0], ["F", "4f", 0.2961, 0.2961, 0], ["F", "8j", 0.3113, 0.3113, 0.3405]], "relaxed_in": "r²SCAN+U (U = 1.7 eV on Mn)", "starting_structure": "a calculated one from the Alexandria database"}, "ground_state": {"method": "r²SCAN+U", "program": "dft", "energy_above_hull_meV_per_atom": 60, "magnetic_order": "ferromagnetic", "kind_of_order_is_decided_in_this_method": false}, "notes_on_the_results": {"notes": ["Every transition is moved up by 1.15 eV, which makes the least direct gap 5.59 eV, as in HSE06. The band gap in HSE06 is 5.42 eV, and without phonons nothing is absorbed between the two.", "The transition across r²SCAN+U's least direct gap, at Γ, is forbidden or nearly so: its Kane energy 2|p|²/m is under 0.01 eV. The first transition at that point whose mean Kane energy is 1 eV or more lies 2.95 eV higher.", "Direct absorption that is under 1 per μm, but can still matter in a thick piece, begins at the least direct gap of 5.59 eV.", "Some polarisation reaches 1 per μm at 6.86 eV, and at 7.84 eV all of them do, a spread of 0.98 eV. By axis, it is first reached at 7.84 eV across c and 6.86 eV along c.", "Up to 13 eV, the mean ε₂, smoothed, has peaks of 1.5 at 10.4 eV and 2.6 at 11.9 eV.", "The remaining notes are on the crystal's structure and ground state.", "The magnetic order is undecided, since the lowest states are too close to rank with confidence.", "The gap depends on the order: in r²SCAN+U and on the same k-points, another state, with opposed spins and no net moment, has a gap that is 0.24 eV wider."]}, "run_times": {"this_property": ["HSE06 single point with band energies (18 atoms, 18 k-points, bands at 4 k-points, spin-polarised): 33 s on 16 vCPUs (Intel Xeon).", "r²SCAN+U single point with independent-particle optics, 2 runs (18 atoms, 144 k-points, spin-polarised): 62 s (1 k-point for the optics, 63 empty bands) and 18 min (87 empty bands) on 4 vCPUs.", "Together these used 84 vCPU-minutes."]}}